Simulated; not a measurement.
{"formula": "FeRhIrZn", "space_group": "F-43m", "property": "optical response and colour of a metal", "method": {"name": "r²SCAN", "program": "dft", "known_error": "In our tests on 21 metals, its reflectance near 633 nm missed the measured one by 4 percentage points in the median, but by 19 to 28 in copper, TiN and AuAl₂, and in an earlier test by 38 in VN."}, "notes": ["The spectrum is that of independent particles, without local fields or spin–orbit coupling. The free electrons' damping isn't calculated, but taken as 0.1 eV. The transitions between bands are smeared by 0.1 eV, and their lifetimes, which would smooth peaks and dips, are left out.", "A reflectance is a flat surface's at normal incidence, and the colour is that of its mirror reflection in daylight. They and ε are means over polarisations. The film is free-standing and has that mean ε, and the sunlight is AM1.5G. The sphere is far smaller than the wavelength, and a value for a range is a mean over photon energy.", "These are the figures of the magnetic order that is given, and can change much with that order. The plasma energy and colour can be far off if the moments are false.", "The lowest plasmon is taken as the first energy at which ε₁ rises through zero with an ε₂ under 2, or under 5 if that zero is sharp. The strongest peak of energy loss can lie far higher. Over 8 eV ε₁ often grazes zero, so the plasmon can be many eV wide, and another zero could have counted. Its energy hasn't been tested against measurement.", "The remaining notes are on the crystal's structure and ground state.", "r²SCAN can give a metal moments that are too large, or that the real one lacks, and can choose the wrong order."], "structure": {"cell": {"a": 5.978}, "sites": [["Fe", "4a", 0, 0, 0], ["Rh", "4c", 0.25, 0.25, 0.25], ["Ir", "4d", 0.75, 0.75, 0.75], ["Zn", "4b", 0.5, 0.5, 0.5]], "relaxed_in": "r²SCAN", "starting_structure": "a calculated one from the Alexandria database"}, "values": {"unscreened_plasma_energy_of_free_electrons_eV": 5.31, "lowest_plasmon_eV": 19.82, "interband_onset_eV": null, "reflectance_percent": {"450 nm": 63, "550 nm": 61, "633 nm": 61, "650 nm": 60}, "permittivity_at_633_nm": {"ε1": 6.6, "ε2": 37}, "interband_ε2": {"0.5 eV": 19, "0.75 eV": 11, "1 eV": 10, "1.25 eV": 17, "1.5 eV": 32, "2 eV": 35, "3 eV": 19, "5 eV": 6.6}, "colour_CIELAB": {"L*": 82, "a*": 0, "b*": -2, "C*": 2}, "sunlight_absorbed_by_an_opaque_piece_percent": 41, "daylight_through_a_10_nm_film_percent": 12, "absorption_of_a_small_sphere_in_water_um2_per_um3": {"400 to 700 nm": 9.3, "700 to 1350 nm": 3.9}, "mean_interband_ε2_from_800_to_2500_nm": 16}, "ground_state": {"method": "r²SCAN", "program": "dft", "energy_above_hull_meV_per_atom": 0, "magnetic_order": "ferromagnetic"}, "notes_on_the_results": {"notes": ["The mean ε₁ first rises through zero at 0.95 eV, but with an ε₂ of 13 that is too damped to count as a plasmon. The lowest zero that is sharp, or has little loss, is the plasmon at 19.82 eV.", "Up to 8 eV, the mean ε₂ of the transitions between bands has a local peak of 36 at 1.9 eV. It is already over 1 at 0.3 eV, the lowest energy that is looked at, so no onset is given. A clear window, in which it stays under 1 just above the plasmon, is looked for only where the plasmon lies under 5 eV.", "Between 0.5 and 5 eV, a small sphere of it in water absorbs with its most prominent peak at 0.93 eV, where its cross-section for each volume is 7.4 μm² per μm³ and ε is −2.0 + 13i. By 5 eV that cross-section has risen further, to 80. The sphere's plasmon needs ε₁ near −3.5 and a small ε₂."]}, "run_times": {"this_property": ["r²SCAN single point with independent-particle optics (4 atoms, 16×16×16 k-mesh, 67 bands, k·p interpolation between the k-points, spin-polarised): 2.1 min on 4 vCPUs (AMD EPYC)."]}}